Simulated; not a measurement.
{"formula": "La2Ni5C3", "space_group": "P4/mbm", "property": "electron–phonon coupling and superconductivity", "method": {"name": "An attempt at harmonic phonons and their coupling to the electrons by linear response in r²SCAN, without spin–orbit coupling, and then at the isotropic Eliashberg equations, with an assumed μ* of 0.13, the conventional value (arXiv:cond-mat/9604124), which we take at the phonons' root mean square energy", "program": "dft"}, "notes": ["The DFT code relaxed the crystal again in r²SCAN, where its volume is the same. Linear response gave its harmonic phonons and their coupling to the electrons, on a mesh that stands for a supercell 12 Å wide. The electrons' smearing of 0.4 eV, with which the phonons were calculated, can hide a weak charge-density wave. For the sums over the Fermi surface, the phonons and their coupling were interpolated onto a much denser mesh."], "caution": "Some of these results are doubtful; see the notes after them.", "values": {"electron_phonon_coupling_lambda": null, "superconducting_temperature_K": null}, "structure": {"cell": {"a": 8.266, "c": 4.032}, "sites": [["La", "4g", 0.1627, 0.6627, 0], ["Ni", "2a", 0, 0, 0], ["Ni", "8j", 0.0749, 0.2127, 0.5], ["C", "2b", 0, 0, 0.5], ["C", "4h", 0.4419, 0.9419, 0.5]], "relaxed_in": "r²SCAN", "starting_structure": "a measured one from the Crystallography Open Database"}, "ground_state": {"method": "r²SCAN", "program": "dft", "energy_above_hull_meV_per_atom": 0, "magnetic_order": "none"}, "notes_on_the_results": {"notes": ["No value is given. It is a semimetal or a poor metal, with a plasma energy of 1.1 eV in r²SCAN, whose few carriers depend too much on the functional and the mesh.", "The run's numbers follow all the same. They may be far off.", "Coupling: λ = 0.21, with 0.19 states per eV per atom at r²SCAN's Fermi level. The density of states is averaged over much less than 0.1 eV, and a mean over that range differs from it. The phonons that couple have a logarithmic mean of 14.6 meV and a root mean square of 27.3 meV, so λ⟨ω²⟩ = 158 meV². That product goes inversely as the mass of the atoms that move, so it weighs light atoms most, and compares the strength of scattering only between crystals of like masses. The highest phonon is 171.0 meV.", "Phonons under 13.8 meV give half of λ. By wavevector, the 19% of the zone that couples most strongly gives half. The three lowest of the 60 branches give 21%. By the atoms that move, La gives 0.07, Ni gives 0.12 and C gives 0.03.", "Transition: the isotropic Eliashberg equations give none down to 0.1 K with an assumed repulsion of μ* = 0.13, or even 0.10.", "The coupling makes the electrons 1 + λ = 1.21 times as heavy, and with that their heat capacity over the temperature is γ = 5.43 mJ/(mol K²) per formula unit. The bands alone give a plasma energy of E = 1.1 eV and a Fermi speed of v = 0.18 × 10⁶ m/s, in the mean over directions. With no isotropic transition, no gap, penetration depth or coherence length is given.", "With an eighth of the points on the mesh for the Fermi surface, λ comes out within 1%. The full mesh's density of states is within 3% of the converged one. The phonons' own mesh wasn't refined. At q = (0.5, 0, 0), q = (0.5, 0, 0.5), q = (0.5, 0.5, 0) and q = (0.5, 0.5, 0.5) in the reciprocal axes of the cell that is given, where a distortion would double the primitive cell, the phonons are merely interpolated, so an instability there could be missed."], "on_the_method": {"known_error": "In our tests on 39 superconductors it gave 0.3 to 5.5 times the measured transition temperature, and typically 1.3 times, on 20 its λ was typically 1.5 times the value inferred from experiment, and a few metals that hardly superconduct, or don't, got transitions of up to 12 K. Those runs had passed the checks that this one failed."}}, "run_times": {"this_property": ["r²SCAN single point (20 atoms, 32 k-points): 13 s on 4 vCPUs (AMD EPYC).", "r²SCAN single point (20 atoms, 350 k-points): 14 s on 16 vCPUs (AMD EPYC).", "r²SCAN relaxation (20 atoms, 160 k-points, 3 steps): 13 s on 16 vCPUs (AMD EPYC).", "r²SCAN DFPT electron–phonon coupling with its ground state, Boltzmann resistivity and Eliashberg equations (20 atoms, 108 k-points, 4-point q-mesh, 2,048-point fine k- and q-mesh): 1.7 h on 60 vCPUs (Intel Xeon).", "Together these used 104 vCPU-hours."]}}